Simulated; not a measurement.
{"material": "amorphous SiO₂/largely crystalline HfO₂ with an oxide layer of 50% Hg and 50% Mo", "family": "dipole layers between amorphous silica and largely crystalline hafnia", "design": {"dopant": "Mo", "codopant": "Hg", "share": 50}, "added_cations_1e14_per_cm2": {"Hg": 3.63, "Mo": 3.63}, "method": "Learned potentials made this structure. NEP89 quenched the two films, and PET-MAD relaxed them, and then, with every mass set to 25 u, melted the middle of the stack at 5000 K, held it at 3200 K for 4.5 ps, cooled it to 1400 K in 9 ps and then to 100 K, and relaxed it. r²SCAN at 500 eV (PAW, Γ point, dipole correction) then relaxed it for up to 12 steps, towards 0.12 eV/Å. Atoms tagged 0 stayed where the potentials put them, and those tagged 2 moved as one body. The undoped stacks' and crystalline oxides' values were calculated beforehand in the DFT code, with the same PAW files. A threshold shift is the vacuum step of a blank, which is the same stack with a layer of HfO₂, less this stack's.", "check_against_measurements": "This method missed its check: for six elements, differences between mean shifts were 0.32 V off, where 0.25 was allowed and predicting no change gives 0.44. That supports a large change's direction, and not its size. The other quantities are unchecked. No measured shift was compared for Hg. No measured shift was compared for Mo.", "limits": "There is no silicon channel, gate metal or fixed charge, and the layer was put at the interface by hand. The potentials have no explicit long-range electrostatics. PET-MAD's energies favour large dipoles more than r²SCAN's do, so it probably exaggerates differences between layers. The slab's free faces can set its gap. The melt's height is fixed by an assumed volume for each oxide, which the added thickness mostly repeats.", "note": "This is one small glass. Its step scatters from glass to glass by 0.6 to 1.2 V, depending on the layer, so only the mean of many is a prediction. A state's shares are as the DFT code divides it among the atoms, and another division would give other shares.", "zero_of_the_shifts": "The blank only adds HfO₂ to HfO₂, which should shift nothing, yet its vacuum step lies 0.26 ± 0.05 V from that of the stack with no layer, for an unknown cause. So the zero of these shifts is unsure by about that much, and those from the blank were mostly more negative than the measured ones.", "threshold_shift_of_all_cells_V": {"mean": -0.669, "standard_error": 0.073, "cells": 98, "mean_from_the_stack_with_no_layer": -0.416}, "r2SCAN": {"vacuum_step_hafnia_less_silica_eV": -0.036, "slab_gap_eV": 1.177, "highest_filled_state_shares": {"Si": 0.0, "O": 0.93, "Hf": 0.06, "Hg": 0.0, "Mo": 0.01}, "lowest_empty_state_shares": {"Si": 0.0, "O": 0.49, "Hf": 0.03, "Hg": 0.44, "Mo": 0.03}, "threshold_shift_V": -1.985, "largest_force_left_eV_per_angstrom": 1.173, "dopants": {"Hg": {"effective_coordination_number": 2.33, "oxygen_bond_angstrom": 2.085, "share_of_its_oxygens_on_Si": 0.25, "share_of_its_oxygens_on_Hf": 0.62}, "Mo": {"effective_coordination_number": 4.26, "oxygen_bond_angstrom": 1.824, "share_of_its_oxygens_on_Si": 0.11, "share_of_its_oxygens_on_Hf": 0.63}}, "Si_O_Si_bridges": 45, "oxygens_on_one_Si": 6, "O_O_bonds": 0}, "structure_from_the_learned_potentials": {"cell_angstrom": [10.5, 10.5, 30.0], "elements": "Si O O Si O O Si O O O O O O O O O O O Si Si O Si O O O O Si Si O O Si O O Si Si O Si O Si Si O O O O Si Si O O O O O O O Si Si O O O Si Si Si O O Si O O O Si O O O Si O Hf Hf O Hf O O O Hf O O Hf O O O O O O Hf Hf Hf O O O O Hf O Hf Hf O O Hf Hf O O Hf O Hf Hf O Hf O Hf O Hf O O O O O Hf O O Hf O O O Hf O O O O O O O O O O O Hf O Hf O Hg O O O Mo Mo O Hg O O O Mo O O Hg O O O Mo O O O Hg", "tags": "110110010111001001101111011001000100010100000111100100100011011010001010111222122112212221121211222211121221122221121111221122121121211221221112111111111111111111111111", "positions_angstrom": [[4.292, 10.351, 11.566], [3.165, 6.695, 9.799], [6.627, 9.704, 5.457], [9.819, 1.192, 11.013], [7.436, 6.624, 12.242], [6.718, 4.893, 7.651], [4.509, 2.993, 8.364], [5.89, 2.907, 9.195], [7.6, 8.615, 7.748], [2.235, 0.965, 20.131], [4.309, 6.167, 13.883], [6.946, 9.705, 9.992], [5.556, 5.339, 5.313], [1.045, 4.351, 5.974], [4.091, 9.921, 9.989], [8.348, 3.036, 8.314], [1.243, 9.675, 5.588], [7.38, 4.761, 10.252], [1.77, 6.468, 10.63], [0.204, 8.68, 6.364], [4.011, 9.065, 12.482], [7.204, 10.34, 11.456], [3.387, 1.141, 11.895], [0.979, 7.871, 10.43], [4.457, 6.346, 7.433], [8.222, 1.059, 11.195], [3.904, 5.469, 12.464], [7.862, 9.688, 6.533], [9.864, 2.401, 6.277], [0.854, 5.164, 10.169], [4.021, 10.445, 8.473], [7.293, 3.114, 5.865], [2.915, 6.08, 5.34], [0.856, 3.532, 9.905], [3.371, 5.82, 8.496], [4.822, 3.277, 6.784], [7.117, 3.914, 8.894], [9.053, 8.147, 9.82], [1.555, 5.878, 6.23], [6.642, 6.052, 10.959], [3.652, 4.265, 8.913], [3.831, 10.454, 5.353], [1.917, 5.953, 7.811], [3.85, 1.557, 8.563], [6.113, 4.17, 6.312], [2.792, 2.609, 12.218], [5.126, 5.692, 11.406], [8.889, 7.542, 14.268], [5.779, 0.427, 11.892], [1.891, 1.73, 6.206], [5.171, 9.845, 7.492], [2.05, 2.976, 10.827], [8.015, 0.734, 7.022], [0.844, 2.901, 6.71], [7.613, 7.852, 13.361], [9.223, 9.119, 5.855], [2.683, 10.059, 7.638], [0.941, 3.118, 8.324], [10.486, 8.865, 9.589], [7.532, 8.376, 9.323], [2.395, 0.167, 6.151], [2.431, 6.118, 12.085], [7.779, 9.249, 12.497], [8.362, 2.306, 6.843], [10.44, 10.405, 10.174], [4.749, 7.971, 5.434], [0.517, 7.113, 5.972], [4.431, 6.442, 5.819], [6.596, 7.146, 9.759], [0.293, 8.938, 7.971], [10.069, 2.667, 10.383], [5.069, 9.499, 5.892], [9.762, 5.858, 17.358], [3.997, 0.329, 19.239], [8.983, 7.312, 18.531], [3.695, 9.121, 22.867], [4.812, 7.373, 23.156], [6.177, 0.37, 24.628], [1.096, 7.967, 17.194], [3.694, 5.626, 22.868], [4.81, 0.372, 23.154], [6.395, 3.634, 17.782], [2.772, 0.098, 14.602], [7.476, 9.115, 24.257], [3.695, 2.124, 22.866], [7.193, 3.847, 20.57], [8.945, 5.619, 22.868], [6.222, 2.116, 22.67], [8.62, 0.366, 24.679], [7.776, 8.351, 17.401], [6.628, 5.86, 20.536], [2.227, 9.12, 24.261], [8.425, 4.349, 17.392], [3.371, 3.874, 24.68], [2.502, 1.92, 16.533], [2.616, 5.59, 16.543], [8.62, 3.864, 24.678], [4.81, 3.875, 23.154], [8.625, 7.368, 24.685], [7.472, 2.115, 24.254], [4.173, 8.457, 14.377], [7.603, 4.656, 15.642], [6.438, 1.71, 19.585], [2.224, 2.122, 24.256], [3.55, 5.589, 20.453], [0.928, 3.872, 24.63], [8.947, 9.115, 22.867], [0.844, 9.854, 19.624], [7.881, 0.193, 20.886], [10.064, 7.367, 23.159], [10.06, 3.867, 23.155], [0.976, 9.111, 22.677], [7.475, 5.616, 24.257], [10.293, 0.821, 20.832], [6.55, 9.37, 20.627], [3.376, 7.374, 24.687], [8.384, 2.106, 20.511], [7.599, 7.636, 20.369], [4.28, 8.019, 16.617], [2.34, 7.798, 14.958], [6.223, 9.114, 22.673], [6.183, 7.368, 24.63], [9.414, 1.228, 16.954], [2.676, 9.422, 18.794], [6.178, 3.87, 24.628], [2.224, 5.623, 24.26], [10.324, 8.162, 19.78], [0.972, 2.116, 22.672], [4.717, 4.015, 21.102], [1.193, 2.541, 20.715], [6.223, 5.618, 22.672], [5.67, 9.471, 18.823], [0.973, 5.616, 22.674], [7.628, 0.521, 16.64], [4.785, 0.697, 17.323], [3.371, 0.374, 24.678], [8.944, 2.115, 22.864], [4.921, 7.133, 21.082], [0.933, 7.367, 24.635], [0.929, 0.372, 24.629], [4.849, 0.06, 21.041], [6.274, 9.59, 16.887], [2.824, 6.732, 18.946], [10.061, 0.366, 23.155], [9.889, 3.146, 16.323], [1.1, 4.258, 16.413], [5.11, 10.067, 15.2], [10.453, 0.52, 15.215], [10.462, 0.078, 18.079], [5.605, 3.255, 19.323], [1.055, 0.589, 13.834], [1.889, 2.358, 13.54], [0.365, 7.648, 14.544], [2.123, 4.21, 20.31], [5.176, 5.354, 19.201], [8.895, 2.479, 18.564], [3.883, 1.196, 15.762], [7.895, 5.642, 18.916], [10.379, 1.267, 12.515], [7.382, 2.301, 14.169], [4.721, 2.458, 14.973], [1.053, 9.59, 13.027], [4.038, 2.51, 18.977], [2.672, 7.277, 17.224], [3.774, 3.852, 12.555], [9.937, 3.498, 21.035], [6.271, 7.934, 14.278], [5.945, 5.401, 14.899]]}, "structure_after_r2SCAN": {"cell_angstrom": [10.5, 10.5, 30.0], "elements": "Si O O Si O O Si O O O O O O O O O O O Si Si O Si O O O O Si Si O O Si O O Si Si O Si O Si Si O O O O Si Si O O O O O O O Si Si O O O Si Si Si O O Si O O O Si O O O Si O Hf Hf O Hf O O O Hf O O Hf O O O O O O Hf Hf Hf O O O O Hf O Hf Hf O O Hf Hf O O Hf O Hf Hf O Hf O Hf O Hf O O O O O Hf O O Hf O O O Hf O O O O O O O O O O O Hf O Hf O Hg O O O Mo Mo O Hg O O O Mo O O Hg O O O Mo O O O Hg", "tags": "110110010111001001101111011001000100010100000111100100100011011010001010111222122112212221121211222211121221122221121111221122121121211221221112111111111111111111111111", "positions_angstrom": [[4.376, 10.158, 11.506], [3.174, 6.666, 9.819], [6.627, 9.704, 5.457], [9.881, 1.064, 11.102], [7.342, 6.486, 12.257], [6.718, 4.893, 7.651], [4.509, 2.993, 8.364], [5.883, 2.93, 9.219], [7.6, 8.615, 7.748], [2.518, 0.342, 19.79], [4.527, 5.902, 13.742], [7.134, 9.718, 10.012], [5.556, 5.339, 5.313], [1.045, 4.351, 5.974], [4.174, 9.822, 9.935], [8.348, 3.036, 8.314], [1.243, 9.675, 5.588], [7.47, 4.774, 10.222], [1.794, 6.347, 10.635], [0.204, 8.68, 6.364], [4.251, 8.783, 12.327], [7.246, 10.244, 11.518], [3.34, 0.858, 11.862], [0.964, 7.724, 10.415], [4.457, 6.346, 7.433], [8.306, 0.962, 11.495], [3.971, 5.228, 12.332], [7.862, 9.688, 6.533], [9.864, 2.401, 6.277], [0.892, 5.027, 10.21], [4.021, 10.445, 8.473], [7.293, 3.114, 5.865], [2.915, 6.08, 5.34], [0.872, 3.402, 9.922], [3.371, 5.82, 8.496], [4.822, 3.277, 6.784], [7.117, 3.914, 8.894], [9.066, 7.977, 9.782], [1.555, 5.878, 6.23], [6.631, 6.002, 10.889], [3.652, 4.265, 8.913], [3.831, 10.454, 5.353], [1.917, 5.953, 7.811], [3.85, 1.557, 8.563], [6.113, 4.17, 6.312], [2.847, 2.378, 12.198], [5.139, 5.485, 11.241], [9.141, 7.357, 13.961], [5.806, 0.364, 11.874], [1.891, 1.73, 6.206], [5.171, 9.845, 7.492], [2.052, 2.801, 10.86], [8.015, 0.734, 7.022], [0.844, 2.901, 6.71], [7.708, 7.663, 13.351], [9.223, 9.119, 5.855], [2.683, 10.059, 7.638], [0.941, 3.118, 8.324], [10.483, 8.738, 9.576], [7.565, 8.342, 9.31], [2.395, 0.167, 6.151], [2.506, 5.924, 12.071], [7.684, 9.107, 12.574], [8.362, 2.306, 6.843], [10.379, 10.251, 10.243], [4.749, 7.971, 5.434], [0.517, 7.113, 5.972], [4.431, 6.442, 5.819], [6.551, 7.181, 9.787], [0.293, 8.938, 7.971], [10.088, 2.507, 10.391], [5.069, 9.499, 5.892], [9.897, 5.328, 16.787], [4.274, -0.284, 18.895], [9.339, 6.758, 18.204], [4.037, 8.566, 22.503], [5.154, 6.818, 22.791], [6.519, -0.185, 24.264], [1.214, 7.325, 17.053], [4.035, 5.072, 22.503], [5.152, -0.183, 22.789], [6.736, 3.06, 17.422], [2.986, -0.411, 14.425], [7.818, 8.56, 23.892], [4.037, 1.569, 22.501], [7.506, 3.294, 20.263], [9.287, 5.064, 22.503], [6.563, 1.561, 22.305], [8.962, -0.189, 24.314], [8.118, 7.866, 17.132], [7.0, 5.3, 20.208], [2.569, 8.565, 23.896], [8.733, 3.752, 17.108], [3.713, 3.319, 24.315], [2.76, 1.33, 16.414], [2.859, 5.162, 16.225], [8.962, 3.309, 24.313], [5.151, 3.32, 22.789], [8.966, 6.813, 24.32], [7.814, 1.56, 23.89], [4.312, 8.119, 14.202], [7.805, 3.88, 15.142], [6.727, 1.18, 19.267], [2.566, 1.567, 23.891], [3.887, 5.044, 20.151], [1.27, 3.317, 24.265], [9.288, 8.56, 22.502], [1.138, 9.216, 19.418], [8.152, -0.394, 20.44], [10.406, 6.812, 22.795], [10.402, 3.312, 22.79], [1.317, 8.556, 22.312], [7.817, 5.062, 23.892], [10.594, 0.175, 20.57], [6.818, 8.746, 20.258], [3.718, 6.819, 24.322], [8.638, 1.562, 20.258], [7.938, 7.076, 19.936], [4.491, 7.642, 16.343], [2.487, 7.412, 14.822], [6.565, 8.559, 22.308], [6.525, 6.813, 24.265], [9.732, 0.618, 16.754], [2.948, 8.778, 18.436], [6.52, 3.316, 24.263], [2.566, 5.068, 23.895], [10.637, 7.514, 19.576], [1.313, 1.561, 22.307], [5.046, 3.417, 20.714], [1.52, 1.968, 20.357], [6.564, 5.062, 22.307], [5.942, 8.872, 18.448], [1.314, 5.061, 22.309], [7.897, -0.024, 16.242], [5.131, 0.176, 17.012], [3.712, -0.182, 24.314], [9.286, 1.56, 22.499], [5.291, 6.575, 20.713], [1.275, 6.812, 24.27], [1.271, -0.183, 24.265], [5.145, -0.509, 20.656], [6.517, 8.907, 16.516], [3.152, 6.137, 18.63], [10.402, -0.189, 22.79], [10.24, 2.562, 16.085], [1.357, 3.824, 15.947], [5.346, 9.744, 14.847], [10.74, -0.072, 15.046], [10.66, -0.593, 17.885], [5.86, 2.692, 18.976], [1.305, 0.197, 13.644], [2.128, 2.039, 13.627], [0.566, 7.341, 14.369], [2.483, 3.641, 20.122], [5.553, 4.766, 18.876], [9.178, 1.922, 18.267], [4.14, 0.739, 15.543], [8.36, 5.012, 18.644], [10.574, 1.157, 12.554], [7.275, 1.731, 15.107], [4.95, 2.11, 14.833], [1.232, 9.309, 12.682], [4.298, 1.973, 18.642], [2.881, 6.839, 16.989], [3.872, 3.613, 12.482], [10.267, 2.899, 20.643], [6.532, 7.602, 14.514], [6.169, 4.93, 14.538]]}, "run_times": ["melt and quench of 2 cells with the learned potential PET-MAD, 64 runs (168 atoms): 3,523 to 6,731 s each on 4 vCPUs (AMD EPYC, Intel Xeon).", "r²SCAN relaxation, 121 runs (168 atoms): 166 to 1,417 s each on 16 vCPUs (AMD EPYC, Intel Xeon).", "HSE06 single point, 3 runs (168 atoms): 482 to 1,076 s each on 16 vCPUs (AMD EPYC, Intel Xeon)."]}